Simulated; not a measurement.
{"formula": "MgTa2O6", "space_group": "Pbcn", "property": "point defect", "of": {"defect": "Co on Mg's site"}, "method": {"name": "HSE06 supercell at one k-point, with the atoms held where r²SCAN left them after a search in PBEsol, and corrected for its size", "program": "VASP 6.6.1, with our DFT code for the band gap and the permittivities, and pydefect 0.10.1 for the correction", "known_error": "Twelve levels of V to Ni in five semiconductors, none an oxide or halide, lay 0.2 eV too near the valence band on average and up to 0.75."}, "notes": ["Charges from +3 to −1 were calculated, in a supercell of 144 atoms whose images lie 11.4 Å apart. There, at one mean-value k-point, away from Γ, VASP relaxed 25 defect structures with PBEsol, and then, with r²SCAN, the best at each charge that the defect held. A relaxation stops, often at its first step in the second functional, once it is predicted to gain under 4 meV more in the first or 8 meV in the second, and that gain is counted. One that runs out of steps may have up to 50 meV left. The size correction (after Kumagai and Oba) uses a static permittivity of 12 to 24 by axis.", "The remaining notes are on the crystal's structure and ground state.", "In a wide-gap oxide of Ti, V, Nb, Ta, Mo or W, the gap in r²SCAN is typically 0 to 15% below the measured edge of absorption, by our tests."], "caution": "Some of these results are doubtful; see the notes after them.", "structure": {"cell": {"a": 14.19, "b": 5.713, "c": 5.038}, "sites": [["Mg", "4c", 0, 0.1606, 0.25], ["Ta", "8d", 0.1598, 0.3215, 0.7424], ["O", "8d", 0.0793, 0.1155, 0.5902], ["O", "8d", 0.0962, 0.3952, 0.0712], ["O", "8d", 0.2442, 0.3745, 0.4176]], "relaxed_in": "r²SCAN", "starting_structure": "a guess, made by putting other elements into another crystal's structure, and relaxing or resizing it with learned potentials"}, "values": {"stable_charges": null, "transition_levels": null}, "ground_state": {"method": "r²SCAN", "program": "our DFT code", "energy_above_hull_meV_per_atom": 0, "magnetic_order": "none"}, "notes_on_the_results": {"notes": ["VASP then ran HSE06 on five of the defect's structures and on the perfect cell, with the atoms held. Those are the states that were stable in r²SCAN or might become so, with any other spin that lay lowest in PBEsol but that neither of the two could hold, and the hybrid hasn't tested any other charge. The valence-band top is the perfect cell's highest level, moved by r²SCAN's step from its k-point to the true top, and the gap of 5.8 eV is HSE06's by our DFT code. These values leave out spin–orbit coupling, which narrows the ground state's gap by 0.03 eV.", "Its levels in HSE06 aren't settled, since not every run finished soundly.", "Counting from the valence-band top, the study from r²SCAN's energies, in the same gap, has (+3/+2) at 0.63 eV; (+2/+1) at 1.22 eV; (+1/0) at 2.21 eV; (0/−1) at 4.89 eV.", "These further numbers aren't settled. By HSE06's own states, at +2, +1, 0 and −1, (+2/+1) lies 0.60 eV above the valence-band top, (+1/0) lies 1.48 eV above the valence-band top and (0/−1) lies 0.23 eV below the conduction-band bottom."]}, "run_times": {"this_property": ["Our DFT code, r²SCAN single point (36 atoms, 24 k-points): 12 s on 4 vCPUs (Intel Xeon).", "Our DFT code, HSE06 single point with band energies (36 atoms, 18 k-points, bands at 2 k-points): 74 s on 16 vCPUs (AMD EPYC).", "Our DFT code, r²SCAN single point with band energies (36 atoms, 50 k-points, bands at 4 k-points): 5 s on 16 vCPUs (AMD EPYC).", "Our DFT code, r²SCAN DFPT Γ-point phonons, permittivity and Born charges with their ground state (36 atoms, 24 k-points, further k-points of its own for the field's response): 77 s on 16 vCPUs (AMD EPYC).", "pydefect, finite-size charge corrections, 33 runs: 1 to 3 s each on 4 vCPUs, summing to 64 s.", "Its runs, timed or not, include those on the perfect crystal, and the semilocal search for the defect's structures."]}}